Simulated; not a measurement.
{"formula": "CsDyS2", "space_group": "R-3m", "property": "electric field gradients and quadrupole couplings", "method": {"name": "r²SCAN+rVV10", "program": "our DFT code", "known_error": "In our tests on 74 crystals, 83 quadrupole couplings of various elements lay typically 10% from the measured ones, and within 25% four times in five, though small ones can be far off."}, "notes": ["The gradients are for atoms at rest. Vzz is the tensor's principal value of largest size. A coupling is the size of eQVzz/h, for the isotope's tabulated quadrupole moment Q (Stone, IAEA, INDC(NDS)-0833, 2021).", "Any hyperfine field from the 4f moments of Dy is left out.", "The remaining notes are on the crystal's structure and ground state.", "Dy is calculated as trivalent, with its 4f electrons held in the core, so their moment and levels are left out. Its PAW file is pslibrary's, regenerated with an added f projector that was set by agreement with VASP.", "The gap in r²SCAN+rVV10 is usually too narrow, but the 4f levels that are left out, above all Pr's and Tb's, can really lie inside a wide gap, and make the real one narrower still."], "structure": {"cell": {"a": 4.052, "c": 24.061}, "sites": [["Cs", "3a", 0, 0, 0], ["Dy", "3b", 0, 0, 0.5], ["S", "6c", 0, 0, 0.2276]], "relaxed_in": "r²SCAN+rVV10", "starting_structure": "a calculated one from the Materials Project"}, "values": {"sites": {"Cs": {"Vzz_1e21_V_per_m2": -18.1, "asymmetry": 0.0, "isotope": "133Cs", "quadrupole_coupling_size_MHz": 1.5, "highest_NQR_line_MHz": 0.322}, "Dy": {"Vzz_1e21_V_per_m2": null}, "S": {"Vzz_1e21_V_per_m2": -0.24, "asymmetry": 0.0, "Vzz_axis": "along c", "isotope": "33S", "quadrupole_coupling_size_MHz": 0.396, "highest_NQR_line_MHz": 0.198}}}, "ground_state": {"method": "r²SCAN+rVV10", "program": "our DFT code", "energy_above_hull_meV_per_atom": 0, "magnetic_order_without_4f_moments": "none"}, "notes_on_the_results": {"notes": ["In 10²¹ V/m², Vzz comes out as +4.83 (asymmetry 0.00) at Dy. That isn't given as a value, since the 4f electrons are frozen as a round shell, which leaves out their own gradient.", "By Löwdin's projections, S's p orbital along the axis of Vzz holds 1.59 electrons, and the two across it 1.60 each on average. These counts move charge from anions to cations, so they compare only between sites with like neighbours, and to about 0.03 electron. In our tests an imbalance of under 0.2 electron followed the gradient poorly."]}, "run_times": {"this_property": ["Our DFT code, r²SCAN+rVV10 single point with electric field gradients (4 atoms, 392 k-points): 7 s on 4 vCPUs (AMD EPYC).", "Our DFT code, r²SCAN+rVV10 single point (4 atoms, 392 k-points): 9 s on 4 vCPUs (AMD EPYC).", "Together these used 64 vCPU-seconds."]}}